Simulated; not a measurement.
{"formula": "Hg2Mn2SF6", "space_group": "Fd-3m", "property": "electric field gradients and quadrupole couplings", "method": {"name": "r²SCAN+U (U = 1.7 eV on Mn)", "program": "dft", "known_error": "These runs use the DFT code's usual PAW data, as the ground state did."}, "notes": ["The gradients are for atoms at rest. Vzz is the tensor's principal value of largest size. A coupling is the size of eQVzz/h, for the isotope's tabulated quadrupole moment Q (Stone, IAEA, INDC(NDS)-0833, 2021).", "Spin–orbit coupling is left out, which can move the gradients at and beside Hg. In our tests it moved some heavy elements' by next to nothing, and Bi's in Bi₂Se₃ by over half.", "We haven't compared a gradient at Hg with measurement, so the known error doesn't cover it.", "The gradients are those of the magnetic state, whose order, uneven filling of the orbitals or slight distortion can give a site a gradient or an asymmetry that the structure's symmetry forbids. Where it makes a site's atoms differ, the largest is given. An NQR line leaves out the hyperfine field of that order, which would split it.", "The remaining notes are on the crystal's structure and ground state.", "In our tests on five chlorides and bromides, the gap in r²SCAN with a U was up to 1.5 eV too narrow. We have tested no fluoride, whose gap may be several eV too narrow.", "r²SCAN+U can choose the wrong magnetic order, or give one to a crystal that really has none."], "caution": "The crystal's structure or ground state is in some doubt; see the notes after the results.", "values": {"sites": {"Hg": {"Vzz_1e21_V_per_m2": -47.8, "asymmetry": 0.0, "Vzz_axis": "along ⟨111⟩ (towards a neighbouring S)", "isotope": "201Hg", "quadrupole_coupling_size_MHz": 447, "highest_NQR_line_MHz": 224}, "Mn": {"Vzz_1e21_V_per_m2": 2.41, "asymmetry": 0.01, "isotope": "55Mn", "quadrupole_coupling_size_MHz": 19.3, "highest_NQR_line_MHz": 5.78}, "S": {"Vzz_1e21_V_per_m2": 0.0}, "F": {"Vzz_1e21_V_per_m2": 2.65, "asymmetry": 0.63}}}, "structure": {"origin_choice": 2, "cell": {"a": 11.013}, "sites": [["Hg", "16c", 0, 0, 0], ["Mn", "16d", 0.5, 0.5, 0.5], ["S", "8a", 0.125, 0.125, 0.125], ["F", "48f", 0.4233, 0.125, 0.125]], "relaxed_in": "r²SCAN+U (U = 1.7 eV on Mn)", "starting_structure": "a measured one from the Crystallography Open Database"}, "ground_state": {"method": "r²SCAN+U", "program": "dft", "energy_above_hull_meV_per_atom": 0, "magnetic_order": "antiferromagnetic"}, "notes_on_the_results": {"notes": ["Among the atoms of Hg, Vzz lies along 4 different directions.", "The remaining notes are on the crystal's structure and ground state.", "The electrons with a U may settle in several states, and this is the lowest that a search found in this cell."]}, "run_times": {"this_property": ["r²SCAN+U single point with electric field gradients (22 atoms, 5×5×5 k-mesh, spin-polarised): 3.5 min on 4 vCPUs (Intel Xeon)."]}}